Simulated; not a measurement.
{"formula": "Rb2LaCeS4", "space_group": "P2/m", "property": "refractive index and optical absorption", "method": {"name": "r²SCAN+rVV10 by independent particles, moved to HSE06's gap, without excitons, local fields, phonons or spin–orbit coupling", "program": "dft", "known_error": "We have no test on magnets, and in our tests on 54 other crystals with direct gaps over 1.2 eV, it missed the refractive index measured below the gap by 3% on average."}, "notes": ["Spin–orbit coupling, which is left out, splits a partly filled f shell, and may change the gap and this spectrum markedly.", "The onsets share the error of HSE06's gap. We have no test on such magnets, and in our tests on 44 magnetic insulators of 3d metals HSE06 missed the measured gap by 0.7 eV on average.", "Coordinates of k are in the reciprocal axes of the conventional cell.", "The remaining notes are on the crystal's structure and ground state.", "r²SCAN leaves the 4f electron of trivalent Ce at the Fermi level, which can make an insulator a metal. A partly filled 4f shell has several states in r²SCAN, and a calculation can end in one that is up to 0.1 eV per atom above the lowest.", "r²SCAN+rVV10 can choose the wrong magnetic order, or give one to a crystal that really has none."], "caution": "Some of these results are doubtful; see the notes after them.", "structure": {"cell": {"a": 7.394, "b": 4.271, "c": 7.984, "beta": 108}, "sites": [["Rb", "1a", 0, 0, 0], ["Rb", "1e", 0.5, 0.5, 0], ["La", "1f", 0, 0.5, 0.5], ["Ce", "1g", 0.5, 0, 0.5], ["S", "2m", 0.236, 0, 0.7006], ["S", "2n", 0.2692, 0.5, 0.3003]], "relaxed_in": "r²SCAN+rVV10", "starting_structure": "a calculated one from the Alexandria database"}, "values": {"refractive_index_at_long_wavelengths": 1.98, "electronic_permittivity": 3.93, "refractive_index_at_589_nm": 2.03, "refractive_index_at_589_nm_by_polarisation": {"perpendicular to the ab plane": 1.97, "along b": 2.07, "along a": 2.07}, "birefringence_at_long_wavelengths": 0.087, "birefringence_at_589_nm": 0.101, "abbe_number": 26, "onset_of_direct_absorption_at_1_per_μm_eV": 3.12, "onset_above_band_gap_eV": 0.09, "onset_of_direct_absorption_at_10_per_μm_eV": 5.38, "direct_absorption_at_589_nm_per_μm": 0, "efficiency_of_an_ideal_solar_cell_0.5_μm_thick_by_direct_absorption_percent": 2.5}, "ground_state": {"method": "r²SCAN+rVV10", "program": "dft", "energy_above_hull_meV_per_atom": 0, "magnetic_order": "ferromagnetic", "kind_of_order_is_decided_in_this_method": false}, "notes_on_the_results": {"notes": ["Every transition is moved up by 2.17 eV, which makes the least direct gap 3.02 eV, as in HSE06. That is also its band gap.", "The transition across r²SCAN+rVV10's least direct gap, at the zone-boundary point k = (0.5, 0.5, −0.5), is weak: its Kane energy 2|p|²/m is 0.04 eV, as a mean over polarisations. That is summed over the 2 transitions within about 0.03 eV of the lowest. The first transition at that point whose mean Kane energy is 1 eV or more lies 2.27 eV higher.", "Some polarisation reaches 1 per μm at 3.08 eV, but from 4.24 to 5.27 eV none does, and only at 5.30 eV do they all. The first polarisation lies at 34° from a and the last nearly perpendicular to the ab plane, 48° apart. In between, the strongest absorption falls back to 0.28 per μm, at 4.86 eV.", "Up to 10 eV, the mean ε₂, smoothed by 0.1 eV, has peaks of 0.18 at 3.3 eV, 5.0 at 6.2 eV, 5.1 at 6.9 eV and 6.6 at 8.8 eV.", "Sunlight (AM1.5G) offers 1.7 mA/cm² above the band gap of 3.02 eV, of which a film 500 nm thick on a mirror, with no reflection at its front, absorbs 1.0. With only the radiative loss of a perfect absorber with that gap, a film's efficiency would be 2.5%. That is as uncertain as the absorption near the edge.", "The shift exceeds the gap that it corrects, so the strength of the absorption near the edge is uncertain. Where that absorption is strong, the index is uncertain too, even at long wavelengths. In a magnet one shift for all transitions is crude, and those within an ion's own shell, which colour many such crystals, are missing. r²SCAN+rVV10 misplaces the f levels of La and Ce, so the transitions from or to them are unreliable.", "A weaker band lies below the main absorption, and the onset at 1 per μm may be either's.", "The remaining notes are on the crystal's structure and ground state.", "The magnetic order is undecided, since the lowest states are too close to rank with confidence.", "Beside the open 4f shell of trivalent Ce, the gap in r²SCAN+rVV10 usually opens at the 4f levels, and one of this size was typically a third of HSE06's in our tests."]}, "run_times": {"this_property": ["HSE06 single point with band energies (8 atoms, 45 k-points, bands at 7 k-points, spin-polarised): 2.5 min on 16 vCPUs (AMD EPYC).", "r²SCAN+rVV10 single point with independent-particle optics, 2 runs (8 atoms, 160 k-points, spin-polarised): 56 s (1 k-point for the optics, 38 empty bands) and 5.1 min (67 empty bands, k·p interpolation between the k-points) on 16 vCPUs (Intel Xeon).", "Together these used 2.3 vCPU-hours."]}}